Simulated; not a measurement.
{"formula": "Ti5MnPt6", "space_group": "Immm", "property": "magnetic ground state among collinear orders", "method": {"name": "r²SCAN", "program": "dft", "known_error": "On metals of V to Ni other than oxides and halides in our tests, it told rightly whether a magnet has a net moment or is an antiferromagnet in 82 of 96, made strong magnets' net moments 14% too large on average, and gave moments to 13 of 22 that have no magnetic order. Its competing phases and elements may have used any of our builds. Put on one zero, their energies agreed within 0.13 meV per atom in nine of ten, but about one magnetic run in fifty ended in another state."}, "notes": ["The moments are spins alone, and a site's is that within a sphere whose radius is about 0.4 of its atom's shortest bond.", "A label such as Ti1 counts that element's sites, in the structure's order.", "The values with spin–orbit coupling rest on a further run, with no atom moved and the spins started along c. All the others leave it out.", "Moments that are too large can reverse the polarisation's sign, as they do in iron.", "In our tests r²SCAN made most magnetic metals' net moments too large, a few by over half. A weak moment can be several times too large, and even a large one may not be real."], "caution": "Some of these results are doubtful; see the notes after them.", "values": {"magnetic_order": "ferrimagnetic", "kind_of_order_is_decided_in_this_method": true, "net_moment_μB_per_formula_unit": 0.55, "magnetisation_T": 0.035, "site_moments_μB": {"Ti1": -0.37, "Ti2": -0.55, "Ti3": -0.79, "Mn": 3.9, "Pt1": 0.06, "Pt2": 0.05}, "spin_polarisation_at_fermi_level_percent": -50, "with_spin_orbit": {"sizes_of_spin_moments_μB": {"Ti": {"from": 0.37, "to": 0.78}, "Mn": 3.89}, "net_spin_moment_μB_per_formula_unit": 0.6}, "without_it_on_the_same_k_points": {"sizes_of_spin_moments_μB": {"Ti": {"from": 0.38, "to": 0.78}, "Mn": 3.9}, "net_spin_moment_μB_per_formula_unit": 0.6}, "list_of_orders": [{"order": "parallel spins on Mn with Ti2 opposed", "energy_meV_per_magnetic_atom": 0}, {"order": "spins opposed in none of the Mn–Mn pairs at 3.97 Å and all at 7.38 Å", "energy_meV_per_magnetic_atom": 69}, {"order": "spins opposed in none of the Mn–Mn pairs at 3.97 Å and 3/4 at 7.38 Å", "energy_meV_per_magnetic_atom": 77}, {"order": "spins opposed in none of the Mn–Mn pairs at 3.97 Å and half at 7.38 Å", "energy_meV_per_magnetic_atom": 86}, {"order": "spins opposed in all of the Mn–Mn pairs at 3.97 Å and half at 7.38 Å", "energy_meV_per_magnetic_atom": 303}]}, "structure": {"cell": {"a": 3.978, "b": 7.692, "c": 11.948}, "sites": [["Ti", "2a", 0, 0, 0], ["Ti", "4i", 0, 0, 0.333], ["Ti", "4j", 0.5, 0, 0.1665], ["Mn", "2d", 0.5, 0, 0.5], ["Pt", "4h", 0, 0.2499, 0.5], ["Pt", "8l", 0, 0.2507, 0.1668]], "relaxed_in": "r²SCAN", "starting_structure": "a calculated one from the Alexandria database"}, "ground_state": {"method": "r²SCAN", "program": "dft", "energy_above_hull_meV_per_atom": 19}, "notes_on_the_results": {"notes": ["By their coarse meshes of k-points, the list's energies can be several meV off.", "The polarisation is averaged over about 0.1 eV, and is negative since it favours the minority spin.", "This is the lowest state found from six collinear starts. The list's distances and energies, per Mn, are from rougher runs with fewer k-points, on the structure relaxed from parallel spins. With the two compared states relaxed and with the full k-points, the best other state whose large spins aren't parallel lies 71 meV per Mn higher. The list leaves out further states, from +271 up."]}}